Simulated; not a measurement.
{"formula": "Ac2UAs2N2", "space_group": "C2/m", "property": "spin–orbit splittings at the band edges", "method": {"name": "r²SCAN with spin–orbit coupling", "program": "dft", "known_error": "In our tests on 11 semiconductors with no atom heavier than tellurium, r²SCAN's split-off energies were typically 5% under the measured ones (in Carrier and Wei, arXiv:cond-mat/0403409), while its gaps are usually too narrow, and its spin splittings have had only one test against measurement (Sakano et al., arXiv:1205.3005)."}, "notes": ["The bands, and so the gap, were made self-consistent with spin–orbit coupling, with no atom moved.", "The crystal has an inversion, which with time reversal keeps every level twofold, so no band's spins are split.", "Coordinates of k are in the reciprocal axes of the conventional cell.", "The remaining notes are on the crystal's structure and ground state.", "In our tests against measurement, r²SCAN bound U₂N₃ too strongly, by 0.12 to 0.15 eV per atom, though it had UN's formation energy right."], "structure": {"cell": {"a": 12.183, "b": 4.202, "c": 7.384, "beta": 120.47}, "sites": [["Ac", "4i", 0.1883, 0, 0.7208], ["U", "2a", 0, 0, 0], ["As", "4i", 0.4465, 0, 0.6911], ["N", "4i", 0.1752, 0, 0.0753]], "relaxed_in": "r²SCAN", "starting_structure": "a calculated one from the Alexandria database"}, "values": {"r²SCAN_gap_without_the_coupling_eV": 0.8, "r²SCAN_gap_with_the_coupling_eV": 0.72, "valence_top_at": "near k = (0.01, 0.51, 0)", "conduction_bottom_at": "near k = (0.01, 0.51, 0)", "valence_spin_splitting_meV": 0, "valence_spin_splitting_coefficient_α_eV_Å": 0, "conduction_spin_splitting_meV": 0, "conduction_spin_splitting_coefficient_α_eV_Å": 0}, "ground_state": {"method": "r²SCAN", "program": "dft", "energy_above_hull_meV_per_atom": 12, "magnetic_order": "none"}, "notes_on_the_results": {"notes": ["Without the coupling, neither edge is a threefold level that lies clear of the other bands, so no split-off energy is given.", "The remaining notes are on the crystal's structure and ground state.", "At its size, the gap in r²SCAN is typically 20 to 40% too narrow, by our tests, and can be under half the real one."]}, "run_times": {"this_property": ["r²SCAN+SOC single point with band energies (7 atoms, 108 k-points, with a search for the band edges over many further k-points): 3.2 min on 16 vCPUs (Intel Xeon)."]}}